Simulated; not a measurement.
{"fragment": "Rh(cyclo[C(CHCH3)CHCHCHCH])(chd)", "formula": "RhC13H16", "abbreviations": {"chd": "1,3-cyclohexadiene, C6H8"}, "face": "Rh(100)", "about": "Part of a network of reactions for the thermal atomic layer deposition of Rh on itself. The slab was cut from the crystal at rev-vdW-DF2's lattice (a = 3.811 Å), and is 7.6 Å thick, with its lowest 60% of atoms held. In rev-vdW-DF2 its surface energy is 14% above that of the lowest face that was tried, (111). In rev-vdW-DF2's tests of this slab with Cl, CO and an adatom, a finer k-mesh than the energies' moved an energy of adsorption by up to 0.01 eV (0.6%), a wider cell (where the site was the same) by 0.007 eV (0.4%), and more held layers by 0.02 eV (1.1%), where the percentages are of those energies' mean size.", "method": "Plane-wave PAW DFT. rev-vdW-DF2 made the structures and vibrations, from starts that learned potentials proposed, and r²SCAN+rVV10, optB88-vdW and RPBE are single points on those structures. optB88-vdW is close kin to rev-vdW-DF2, so their agreement shows little, and RPBE has no dispersion, so it binds large fragments too weakly. A star marks what is adsorbed. Each fragment is alone in its cell on a clean face, where a film that grows is crowded and rough. Energies are electronic, with no zero-point energy unless they say so. The slab is Rh125, with its lowest 75 atoms held, in a cell of 1.82 nm² by 25 Å, with a dipole correction. Its k-mesh is 2×2 shifted for structures and 3×3 shifted for energies, which are extrapolated from a Gaussian smearing of 0.2 eV. Each energy had a search for lower electronic states. rev-vdW-DF2's also tested for a magnet, and the other methods have spin only where it found one. Free molecules and solids were relaxed in rev-vdW-DF2 too, in cells and meshes of their own, and each method has one cutoff for them and the slab. Atoms count as bonded within 1.22 times the sum of their covalent radii plus 0.1 Å, and hollows of different stacking aren't told apart. Wavenumbers are with the slab held still, so by the reduced mass the stretch of a bond to one of its atoms is too low, by up to about half where that atom is much the lighter.", "search": "The learned potential PET-MAD relaxed 112 starts, which were made by docking it at random sites. It then tried 96 changes to the lowest. Another learned potential relaxed 144 more starts. DFT relaxed 4 of the proposed structures.", "known_errors": ["Against 9 binding energies of H, O and small molecules on Ru, Rh and Ir, derived from measurements, the mean absolute error was 0.33 eV (29% of the mean size) in rev-vdW-DF2, 0.49 (43%) in r²SCAN+rVV10, 0.33 (29%) in optB88-vdW and 0.29 (25%) in RPBE. In rev-vdW-DF2, all of them were too strong. RPBE's error is mostly that of NH₃ and two alkanes, which it binds too weakly or not at all. In rev-vdW-DF2, 7 differences between them of over 0.2 eV (0.61 on average) were 25% off, and 100% had the right sign. So rev-vdW-DF2 missed our pass mark (0.2 eV and 25%, with differences under 50% off and 85% right in sign). Trends between faces are barely tested. No measured case had a halogen, a precursor or a large ligand, or was on Mo or a compound.", "In all 26 whole reactions that were checked against tabulated enthalpies (of metal halides, carbonyls and RuO₄), all four methods put the way from the gaseous precursor to the film too far uphill, by a mean 1.6 to 1.9 eV a molecule (47% to 57% of the mean size). Their spread doesn't show this error, and how it's shared among the steps is unknown.", "A random 75 early fragments were searched again, about three times as hard and from another seed. In rev-vdW-DF2 that found a state over 0.1 eV lower (3% of a mean formation energy) in 6 of them, by at most 0.8 eV. The larger ones among them had had about 50 to 65 starts on PET-MAD, where later ones have 112."], "first_starts_that_became_something_else_on_PET-MAD": {"Rh(cyclo[C(CHCH3)CHCHCHCH])(cyclo[CCHCH2CH2CHCH])* + H*": 5, "Rh(cyclo[C(CHCH3)CHCCHCH])(chd)* + H*": 3, "Rh(chd)* + cyclo[C(CHCH3)CHCHCHCH]*": 3, "Rh(cyclo[C(CHCH3)CCHCHCH])(chd)* + H*": 1, "others": 4}, "formation_energy_eV": {"reaction": "Rh(solid) + 13 CH4(g) → Rh(cyclo[C(CHCH3)CHCHCHCH])(chd)* + 18 H2(g)", "rev-vdW-DF2": 9.2, "r²SCAN+rVV10": 10.12, "optB88-vdW": 9.3, "RPBE": 14.2, "range": "5.00 eV, 47% of their mean size (0.92 eV without RPBE)", "signs": "agree"}, "in_rev-vdW-DF2": {"bonded": "Rh to 4 Rh; C to 1 Rh (×9); H to 1 Rh", "bonds_to_the_slab_Å": {"Rh1–Rh(s)": [2.5, 2.52, 2.53, 2.63], "C8–Rh(s)": [2.2], "C9–Rh(s)": [2.14], "C11–Rh(s)": [2.27], "C13–Rh(s)": [2.19], "C15–Rh(s)": [2.13], "C17–Rh(s)": [2.2], "C19–Rh(s)": [2.23], "C21–Rh(s)": [2.15], "H25–Rh(s)": [1.94], "C29–Rh(s)": [2.12]}, "own_bonds_Å": {"Rh1–C6": 2.07, "C2–C6": 1.52, "C6–C8": 1.48, "C8–C9": 1.49, "C9–C11": 1.46, "C11–C13": 1.44, "C8–C15": 1.49, "C13–C15": 1.47, "C17–C19": 1.43, "C19–C21": 1.47, "C21–C23": 1.53, "C23–H25": 1.14, "C23–C26": 1.53, "C17–C29": 1.46, "C26–C29": 1.52}, "bader_charge_e": -0.31, "bader_charges_e": {"Rh1": 0.13, "C2": 0.02, "C6": -0.08, "C8": -0.07, "C9": -0.1, "C11": -0.1, "C13": -0.09, "C15": -0.1, "C17": -0.09, "C19": -0.08, "C21": -0.1, "C23": 0.02, "C26": 0.05, "C29": -0.08}, "work_function_eV": {"clean": 5.37, "with_it": 4.28}, "d_band_centre_of_the_bonded_atoms_when_clean_eV": -1.69, "largest_move_of_a_slab_atom_Å": 0.18, "wavenumbers_cm-1": "56 78 90 97 103 107 126 155 163 190 206 219 239 267 299 327 328 369 382 433 445 469 506 516 550 579 602 642 707 747 756 762 779 782 788 822 824 851 859 875 883 901 942 954 956 963 968 1014 1026 1030 1033 1059 1078 1095 1119 1123 1162 1181 1218 1219 1239 1273 1299 1302 1311 1320 1339 1348 1351 1395 1414 1426 1430 1436 2403 2561 2866 2890 2903 2932 2961 2965 2973 3003 3010 3026 3038 3047 3078 3098", "poses_and_their_eV_above_it_on_the_structures_mesh": [["Rh to 4 Rh; C to 1 Rh (×9); H to 1 Rh", 0.0], ["Rh to 4 Rh; C to 1 Rh (×8)", 0.06], ["Rh to 4 Rh; C to 1 Rh (×7)", 0.08]], "structure_Å": "Rh1 0.00 0.00 1.69; C2 -1.95 -0.01 3.85; H3 -2.57 -0.68 3.23; H4 -2.62 0.47 4.59; H5 -1.24 -0.64 4.41; C6 -1.22 1.03 3.01; H7 -0.46 1.59 3.58; C8 -2.03 1.92 2.16; C9 -1.72 3.38 2.07; H10 -0.83 3.76 2.59; C11 -2.98 4.10 2.11; H12 -3.06 5.13 2.46; C13 -4.07 3.16 2.11; H14 -5.06 3.37 2.50; C15 -3.52 1.80 2.06; H16 -4.03 0.99 2.60; C17 2.23 -4.39 2.12; H18 1.88 -5.39 2.39; C19 1.31 -3.30 2.17; H20 0.28 -3.50 2.47; C21 1.76 -1.90 2.21; H22 1.05 -1.30 2.85; C23 3.21 -1.65 2.63; H24 3.22 -0.94 3.48; H25 3.78 -1.02 1.86; C26 4.02 -2.89 2.98; H27 3.82 -3.16 4.04; H28 5.10 -2.67 2.91; C29 3.67 -4.13 2.16; H30 4.26 -5.01 2.46; Rh(s) -1.29 -1.41 0.03; Rh(s) -1.39 1.37 0.13; Rh(s) 1.49 -1.49 0.12; Rh(s) 1.41 1.28 0.04; Rh(s) -1.31 4.00 0.05; Rh(s) -4.03 4.02 0.10; Rh(s) -4.01 1.31 0.04; Rh(s) 1.39 -4.13 0.10; Rh(s) 4.12 -1.39 -0.01; Rh(s) 4.09 -4.11 0.08"}, "notes_on_the_results": {"doubts": ["It has a ring that lies on the slab, and holds its Rh by only one carbon, so it's well on the way to splitting."]}, "run_times": ["a search for a fragment's poses with the learned potential PET-MAD (155 atoms): 2,622 s on 16 vCPUs (AMD EPYC).", "relaxations with a learned potential, and not DFT (155 atoms): 36 s on one shared H100.", "rev-vdW-DF2 relaxation of a slab, 5 runs (125 to 155 atoms): 209 to 987 s each on 16 vCPUs (AMD EPYC, Intel Xeon).", "a run of the DFT code that needed more memory, 3 runs (125 to 155 atoms): 359 to 912 s each on 16 vCPUs (AMD EPYC, Intel Xeon).", "rev-vdW-DF2 single point on a slab, with a search for lower electronic states, 3 runs (125 to 155 atoms): 396 to 1,073 s each on 32 vCPUs (AMD EPYC, Intel Xeon).", "r²SCAN+rVV10 single point on a slab, with a search for lower electronic states, 2 runs (125 to 155 atoms): 561 to 1,537 s each on 16 vCPUs (Intel Xeon).", "optB88-vdW single point on a slab, with a search for lower electronic states, 2 runs (125 to 155 atoms): 151 to 163 s each on 16 vCPUs (AMD EPYC).", "RPBE single point on a slab, with a search for lower electronic states, 2 runs (125 to 155 atoms): 145 to 285 s each on 16 vCPUs (AMD EPYC, Intel Xeon).", "rev-vdW-DF2 single point on a slab, with a search for lower electronic states (125 atoms): 210 s on 16 vCPUs (Intel Xeon).", "rev-vdW-DF2 force constants of an adsorbate by finite differences in the DFT code, 5 runs (155 atoms): 1,383 to 3,013 s each on 16 vCPUs (AMD EPYC, Intel Xeon)."]}